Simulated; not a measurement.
{"formula": "Zr5Nb2", "space_group": "I4/mmm", "property": "orbital make-up of the electronic states", "method": {"name": "r²SCAN, with Löwdin's projections of the states", "program": "our DFT code", "known_error": "In our tests on 61 crystals, our DFT code and VASP agreed within 0.05 eV on a centre and 1 point on a share nine times in ten, but another choice of orbitals often changes a share by 10 to 60% of itself, and typically moves a centre by 0.1 eV, or by 0.3 for an early metal's d and 0.7 for a metal's p."}, "notes": ["Our DFT code projects the states on free atoms' orbitals, made orthogonal by Löwdin's method, and our own script averages over energy, so counts and shares are approximate.", "A shell's centre is the mean energy of the middle 80% of its filled states, over all its element's atoms, and its marks are the means around their 10% and 90% points. Its count includes its share of the bonds, so a formally empty shell has one too.", "Energies are from the Fermi level, and states are counted down to −17 eV. A shell may have gaps between its marks, so its centre is a mean and needn't be a level. Weight in a distant band can pull a mark far out, and the centre too.", "Densities of states are of both spins, and are converged to about 5%, except beside narrow peaks and in dips. Those at the Fermi level are averaged over about 0.1 eV, so beside a steep edge they take in its tail.", "The rest of the states lies in shells that aren't named, such as most elements' outer s, or in no orbital, as between the atoms. Most metals' empty p shells aren't projected on, so their neighbours' counts and shares take in part of that weight."], "values": {"filled_shells": {"Zr 4d": {"electrons_per_atom": 3.1, "centre_eV": -1.37, "lower_mark_eV": -2.7, "upper_mark_eV": -0.3}, "Nb 4d": {"electrons_per_atom": 4.3, "centre_eV": -1.66, "lower_mark_eV": -3.1, "upper_mark_eV": -0.4}}, "states_at_the_fermi_level_per_eV_per_atom": 1.44, "mean_states_per_eV_per_atom_in_ranges_from_the_fermi_level": {"−1.5 to 0 eV": 1.36, "−0.3 to 0 eV": 1.36, "0 to 0.3 eV": 1.48, "0 to 1.5 eV": 1.08}, "shares_at_the_fermi_level_percent": {"Zr 4d": 65, "Nb 4d": 20, "the rest": 14}, "states_at_the_fermi_level_per_eV_per_atom_of_its_element": {"Zr 4d": 1.32, "Nb 4d": 1.03}}, "structure": {"cell": {"a": 3.332, "c": 27.463}, "sites": [["Zr", "2a", 0, 0, 0], ["Zr", "4e", 0, 0, 0.1557], ["Zr", "4e", 0, 0, 0.4223], ["Nb", "4e", 0, 0, 0.2767]], "relaxed_in": "r²SCAN", "starting_structure": "a calculated one from the Alexandria database"}, "ground_state": {"method": "r²SCAN", "program": "our DFT code", "energy_above_hull_meV_per_atom": 69, "magnetic_order": "none"}, "notes_on_the_results": {"notes": ["Within 1.5 eV of the Fermi level the density of states, per eV and atom and averaged over about 0.1 eV, is highest (1.88) at −1.20 eV. It stays above half of that from −1.43 to +0.88 eV. Within 1.5 eV of the Fermi level it is lowest (0.60) at the upper end of that range."]}, "run_times": {"this_property": ["Our DFT code, r²SCAN single point with density of states (7 atoms, 11×11×11 k-mesh, 20×20×20 k-mesh for the density of states): 30 s on 16 vCPUs (AMD EPYC)."]}}